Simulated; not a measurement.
{"material": "amorphous Hf₃₃La₂₆Al₂₄Y₁₇ oxide", "nominal_atomic_percent": {"Al": 9.01, "Hf": 12.38, "La": 9.76, "O": 62.48, "Y": 6.38}, "how_its_cells_were_made": "The learned potential PET-MAD-S 1.6 cooled 6 melts of about 100 atoms (starting temperature 4200 to 4500 K) at 91 to 99 K/ps, with its pressure corrected to DFT's, to 45% of their starting temperature, and then to 300 K in a few ps. VASP, in r²SCAN+rVV10 without spin, then relaxed each glass's atoms and volume at 0 K. Springs kept the hot anions from pairing. So fast a quench leaves more disorder than a real glass has, and the composition may really crystallise or unmix.", "cell": "Number 3 of 6. One cell's values scatter about the glass's.", "atoms_in_the_cell": {"Al": 9, "Hf": 12, "La": 10, "O": 63, "Y": 7}, "structure": {"method": "A learned potential's quench, last relaxed in r²SCAN+rVV10 by our DFT code.", "cubic_cell_side_angstrom": 11.158, "positions_angstrom": {"Al": [[8.24, 2.77, 10.8], [6.42, 1.03, 0.6], [4.75, 9.79, 10.83], [5.4, 0.97, 6.29], [2.17, 8.01, 7.8], [3.53, 10.78, 8.16], [1.44, 6.19, 9.67], [5.29, 1.45, 3.54], [4.38, 6.35, 7.15]], "Hf": [[5.06, 4.19, 5.24], [10.52, 0.06, 0.12], [10.14, 5.76, 1.14], [8.28, 2.06, 5.81], [2.68, 3.98, 8.1], [10.44, 8.36, 10.17], [9.46, 7.78, 3.56], [2.65, 1.72, 10.36], [4.7, 6.22, 11.04], [5.99, 8.64, 8.15], [11.14, 11.09, 3.91], [2.39, 3.95, 2.23]], "La": [[0.42, 0.3, 7.87], [10.25, 3.7, 8.22], [1.57, 5.98, 5.06], [4.92, 7.15, 3.34], [7.4, 8.44, 0.65], [10.12, 8.1, 6.75], [1.81, 8.01, 1.42], [9.96, 2.72, 2.76], [2.93, 9.53, 5.07], [8.31, 5.39, 5.46]], "O": [[6.14, 6.68, 7.55], [8.8, 5.87, 2.69], [0.6, 9.54, 11.08], [10.17, 9.75, 8.58], [6.3, 5.45, 4.15], [8.12, 3.81, 9.3], [5.31, 0.83, 1.93], [6.4, 10.5, 0.06], [5.38, 8.05, 10.37], [1.36, 3.25, 6.84], [7.5, 2.33, 1.27], [1.14, 0.1, 5.61], [5.32, 3.19, 3.42], [3.98, 8.07, 7.43], [10.64, 7.67, 1.97], [2.56, 7.44, 3.58], [0.64, 7.52, 8.72], [4.23, 10.89, 6.57], [10.48, 6.51, 4.88], [1.18, 4.46, 9.39], [9.31, 4.0, 0.57], [6.78, 3.73, 6.3], [3.6, 0.12, 10.88], [4.5, 4.56, 7.37], [9.37, 5.93, 7.72], [7.84, 8.82, 2.88], [3.77, 3.23, 9.63], [2.72, 1.2, 8.34], [10.28, 9.37, 4.54], [4.91, 10.17, 9.05], [9.19, 9.75, 11.03], [3.94, 9.18, 1.21], [9.39, 0.91, 4.58], [2.52, 6.05, 7.76], [6.67, 1.39, 7.42], [2.59, 2.26, 1.19], [8.21, 7.81, 5.33], [10.4, 0.47, 1.99], [9.62, 3.52, 6.11], [7.72, 8.35, 9.12], [2.83, 3.99, 4.17], [3.5, 5.38, 1.47], [1.58, 10.12, 2.98], [9.04, 6.85, 10.86], [8.17, 3.32, 3.98], [6.1, 6.35, 1.37], [7.05, 9.9, 7.03], [4.11, 6.06, 5.41], [5.82, 5.12, 9.93], [9.33, 1.29, 7.5], [0.54, 4.68, 2.16], [2.11, 9.77, 8.15], [4.38, 2.38, 6.04], [6.62, 1.8, 10.16], [0.4, 6.6, 11.04], [2.91, 6.84, 10.33], [3.71, 0.74, 3.96], [1.4, 8.03, 6.19], [0.73, 1.19, 10.2], [0.82, 1.93, 3.6], [5.19, 9.08, 4.44], [9.21, 1.32, 10.37], [6.42, 0.86, 4.81]], "Y": [[3.17, 0.09, 1.95], [7.73, 6.1, 9.14], [7.92, 0.1, 8.8], [7.17, 9.74, 4.8], [2.29, 2.0, 5.21], [5.97, 3.26, 8.58], [6.98, 4.35, 2.37]]}}, "density": {"method": "The volume that VASP's r²SCAN+rVV10 gave after the learned potential's quench.", "known_error": "It was 4% from the measured density (root mean square) in 45 oxide glasses and dense films.", "g_per_cm3": 6.46}, "thermal_conductivity": {"method": "Calculated by the harmonic theory of Allen and Feldman, in r²SCAN+rVV10 without spin, by our plane-wave PAW DFT code. That relaxed the cell's atoms again at its volume, to 0.003 eV/Å, and found its force constants by perturbation theory, at 500 eV and Γ. They were interpolated to 4×4×4 wavevectors, with the long-ranged forces of the Born charges. A mode's diffusivity sums its couplings to the others by the heat flux, and we gave that sum's delta function a Gaussian's standard deviation of 1.1 meV, which is four spacings of the lower half of the modes. The modes have Bose–Einstein statistics, and the structure is frozen at every temperature. Anharmonicity, the long free paths of sound waves, any electrons' heat and a film's interfaces are left out.", "known_error": "It usually reads low, and it failed its check on films. For about 55 bulk oxide glasses at room temperature, it gave a median 0.8 of the measured value, and 0.65 to 1.1 for eight in ten. About a quarter of those were measured as diffusivities, which we multiplied by our own heat capacities. For 19 oxide and nitride films the median was 0.8 too, but that range was 0.5 to 1.6, and it predicted the changes between one laboratory's films no better than assuming none. In–Zn and In–Ga–Zn oxides read 0.45 to 0.75, and no oxide of Hf or Zr could be checked. Other temperatures are nearly unchecked, and the cold values can be much lower still, as Si₃N₄'s was at 100 K.", "cautions": ["Some of these results are doubtful; see the notes after them."], "at_300_k_w_per_m_k": 0.819, "along_x_y_and_z_at_300_k_w_per_m_k": [0.8, 0.831, 0.825], "by_temperature_w_per_m_k": {"100 K": 0.421, "150 K": 0.573, "200 K": 0.684, "250 K": 0.763, "300 K": 0.819, "400 K": 0.887, "500 K": 0.925, "600 K": 0.948}, "notes_on_the_results": {"cautions": ["In this cell, some interpolated modes away from Γ are imaginary, and are left out."]}}, "dielectric_response": {"method": "Perturbation theory in r²SCAN+rVV10 by our DFT code, on a shifted 2×2×2 mesh, with the ions' part from the harmonic modes at Γ. One soft mode can dominate that part in a cell.", "known_error": "These weren't themselves checked against measurements. In 356 oxide cells both constants were a median 2% above those of a method in VASP, whose static constant erred by about 25% against measured oxides. That one was 1.6 to 1.8 times too high for five of nine films with much La or Zr, and only 0.4 to 0.6 of the four highest measured constants, those of Nb₂O₅, SrTa₂O₆, LaLuO₃ and a bismuth borate.", "electronic_dielectric_constant": 3.87, "static_dielectric_constant": 18.2, "mean_born_charges_e": {"Al": 2.89, "Hf": 4.63, "La": 4.05, "O": -2.36, "Y": 3.81}}, "run_times": ["r²SCAN+rVV10 relaxation, perturbation theory with a field and Allen–Feldman sums in our DFT code (101 atoms): 660 s on 16 vCPUs (AMD EPYC)."]}